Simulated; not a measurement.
{"formula": "CuScSnS3", "space_group": "P2_1/m", "property": "spin–orbit splittings at the band edges", "method": {"name": "r²SCAN with spin–orbit coupling", "program": "dft", "known_error": "In our tests on 11 semiconductors with no atom heavier than tellurium, r²SCAN's split-off energies were typically 5% under the measured ones (in Carrier and Wei, arXiv:cond-mat/0403409), while its gaps are usually too narrow, and its spin splittings have had only one test against measurement (Sakano et al., arXiv:1205.3005)."}, "notes": ["The bands, and so the gap, were made self-consistent with spin–orbit coupling, with no atom moved.", "The crystal has an inversion, which with time reversal keeps every level twofold, so no band's spins are split.", "Coordinates of k are in the reciprocal axes of the conventional cell.", "The remaining notes are on the crystal's structure and ground state.", "r²SCAN puts Cu's and Ag's filled d levels too high, so such a compound's gap is typically 0.6 to 1.1 eV too narrow, and can close."], "structure": {"cell": {"a": 3.849, "b": 9.764, "c": 6.662, "beta": 105.82}, "sites": [["Cu", "2e", 0.4496, 0.25, 0.9434], ["Sc", "2a", 0, 0, 0], ["Sn", "2e", 0.5986, 0.25, 0.5056], ["S", "2e", 0.0596, 0.25, 0.1491], ["S", "4f", 0.3795, 0.0578, 0.7375]], "relaxed_in": "r²SCAN", "starting_structure": "a calculated one from the Alexandria database"}, "values": {"r²SCAN_gap_without_the_coupling_eV": 1.04, "r²SCAN_gap_with_the_coupling_eV": 1.02, "valence_top_at": "Γ", "conduction_bottom_at": "zone-boundary point k = (0.5, 0, 0)", "valence_spin_splitting_meV": 0, "valence_spin_splitting_coefficient_α_eV_Å": 0, "conduction_spin_splitting_meV": 0, "conduction_spin_splitting_coefficient_α_eV_Å": 0}, "ground_state": {"method": "r²SCAN", "program": "dft", "energy_above_hull_meV_per_atom": 39, "magnetic_order": "none"}, "notes_on_the_results": {"notes": ["Without the coupling, neither edge is a threefold level that lies clear of the other bands, so no split-off energy is given."]}, "run_times": {"this_property": ["r²SCAN+SOC single point with band energies (12 atoms, 40 k-points, with a search for the band edges over many further k-points): 16 s on 16 vCPUs (AMD EPYC)."]}}